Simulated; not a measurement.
{"step": "BHCl2* → BCl2* + H*", "face": "Mo(321)", "about": "Part of a network of reactions for the thermal atomic layer deposition of Mo on itself. The slab was cut from the crystal at rev-vdW-DF2's lattice (a = 3.149 Å), and is 8.2 Å thick, with its lowest 45% of atoms held. It has narrow (110) terraces, between close-packed steps. In rev-vdW-DF2's tests of this slab with Cl, CO and an adatom, a finer k-mesh than the energies' moved an energy of adsorption by up to 0.02 eV (0.9%), a wider cell (where the site was the same) by 0.010 eV (0.5%), and more held layers by 0.007 eV (0.4%), where the percentages are of those energies' mean size.", "method": "Plane-wave PAW DFT in our DFT code. rev-vdW-DF2 made the structures and vibrations, from starts that learned potentials proposed, and r²SCAN+rVV10, optB88-vdW and RPBE are single points on those structures. optB88-vdW is close kin to rev-vdW-DF2, so their agreement shows little, and RPBE has no dispersion, so it binds large fragments too weakly. A star marks what is adsorbed. Each fragment is alone in its cell on a clean face, where a film that grows is crowded and rough. Energies are electronic, with no zero-point energy unless they say so. The slab is Mo66, with its lowest 30 atoms held, in a cell of 1.11 nm² by 25 Å, with a dipole correction. Its k-mesh is 2×2 shifted for structures and 3×3 for energies, which are extrapolated from a Gaussian smearing of 0.2 eV. Each energy had a search for lower electronic states. rev-vdW-DF2's also tested for a magnet, and the other methods have spin only where it found one. Wavenumbers are with the slab held still, so by the reduced mass the stretch of a bond to one of its atoms is too low, by up to about half where that atom is much the lighter. Reactants and products are each at their lowest found, and apart, from runs that aren't among those timed here. Free molecules and solids were relaxed in rev-vdW-DF2 too, in cells and meshes of their own, and each method has one cutoff for them and the slab. Atoms count as bonded within 1.22 times the sum of their covalent radii plus 0.1 Å, and hollows of different stacking aren't told apart.", "search": "The learned potential PET-MAD began 18 scans and 40 guesses with the bonds half made, and refined the lowest, which it also tried at 24 other places. Another learned potential climbed from 32 copies of the lowest tops. DFT tried 3 of the lowest paths, and a lower one may exist. Moves between sites and conformers are taken to be faster than the step. One calculator jumped between all these structures, which is the likely cause of any warning on its trajectory's energy.", "known_errors": ["Against 15 barriers of small molecules on Ru, Rh, Ir and NiAl, derived from measurements (three are those of functionals that match molecular beams, one of them RPBE), the mean absolute error was 0.41 eV (46% of the mean size) in rev-vdW-DF2, 0.50 (55%) in r²SCAN+rVV10, 0.35 (39%) in optB88-vdW and 0.16 (18%) in RPBE. On average rev-vdW-DF2 put the 7 from the gas 0.56 eV (77%) too low, the 5 splittings on the surface 0.29 eV (31%) too low and the 3 recombinations 0.28 eV (22%) too high. In rev-vdW-DF2, 29 differences between them of over 0.2 eV (0.87 on average) were 58% off, and 86% had the right sign. So rev-vdW-DF2 missed our pass mark (0.2 eV and 25%, with differences under 50% off and 85% right in sign). RPBE met it. Trends between faces are barely tested. No measured case had a halogen, a precursor or a large ligand, or was on Mo or a silicide.", "A random 162 steps were searched again on PET-MAD alone, about three times as hard and from another seed. In rev-vdW-DF2 its top was over 0.1 eV lower (about 14% of a typical barrier) in 24, and that much higher in 11. Only 10 of the lower ones were converged saddles that lead to the products, and those were at most 0.5 eV lower.", "As a test of the program alone, VASP made r²SCAN+rVV10 single points on the same structures for 1099 steps of smaller fragments without spin. Its barriers differed from our DFT code's by a mean 0.004 eV (0.6% of their mean size), and by at most 0.03."], "outcome": "The top is a saddle that was converged on DFT's forces, with a negative curvature along its mode. DFT relaxations from its two sides gave the structures before and after it. Those could stop at 0.05 eV/Å, so either may be a shelf and no true minimum.", "top_above_the_reactants_eV": {"rev-vdW-DF2": 0.59, "r²SCAN+rVV10": 0.56, "optB88-vdW": 0.58, "RPBE": 0.36, "range": "0.23 eV, 44% of their mean size (0.03 eV without RPBE)"}, "top_above_the_free_molecule_eV": {"rev-vdW-DF2": -1.92, "r²SCAN+rVV10": -2.23, "optB88-vdW": -1.83, "RPBE": -1.05, "range": "1.18 eV, 67% of their mean size (0.40 eV without RPBE)", "signs": "agree"}, "rates": {"about": "By transition-state theory, at kT/h over the highest in free energy of the top and the two sides, with no tunnelling, diffusion or count of equivalent paths. Where two fragments meet, a constant is per site, and is to be multiplied by both coverages. The adsorbate's atoms vibrate harmonically on a rigid slab, with imaginary modes and those under 50 cm⁻¹ raised to that, which understates the entropy of what is loosely bound.", "°C": [200, 300, 400], "forward": {"rev-vdW-DF2_zero_point_change_to_the_top_eV": -0.1, "rev-vdW-DF2_prefactor_over_the_top_at_300_°C_per_s": "2.1e+13", "log10_rate_constant_per_s": {"rev-vdW-DF2": [8.0, 9.0, 9.7], "r²SCAN+rVV10": [8.3, 9.2, 9.9], "optB88-vdW": [8.1, 9.1, 9.8], "RPBE": [10.4, 11.0, 11.4], "range": [2.4, 2.0, 1.7], "range_without_RPBE": [0.3, 0.2, 0.2]}}, "from_the_gas": {"about": "Of an ideal gas that is trapped at every collision, and then either leaves or takes this step, on 15 sites a nm².", "collisions_per_site_and_s_at_10_Pa": [8900.0, 8100.0, 7400.0], "log10_chance_per_collision": {"rev-vdW-DF2": [0.0, 0.0, 0.0], "r²SCAN+rVV10": [0.0, 0.0, 0.0], "optB88-vdW": [0.0, 0.0, 0.0], "RPBE": [0.0, 0.0, 0.0], "range": [0.0, 0.0, 0.0], "range_without_RPBE": [0.0, 0.0, 0.0]}}}, "in_rev-vdW-DF2": {"apart": {"BHCl2*": "Cl to 2 Mo; B to 3 Mo; H to 1 Mo; Cl to 1 Mo", "H*": "H to 2 Mo"}, "along_the_path": {"before": {"eV_against_the_top_on_the_structures_mesh": -0.45, "parting_B2–H3_Å": 1.27, "bonded": "Cl to 1 Mo (×2); B to 3 Mo; H to 1 Mo"}, "top": {"eV_against_the_top_on_the_structures_mesh": 0.0, "parting_B2–H3_Å": 1.84, "bonded": "Cl to 1 Mo (×2); B to 3 Mo; H to 1 Mo"}, "after": {"eV_against_the_top_on_the_structures_mesh": -0.36, "parting_B2–H3_Å": 2.83, "bonded": "Cl to 1 Mo (×2); B to 3 Mo; H to 2 Mo"}}, "at_the_top": {"bonds_to_the_slab_Å": {"Cl1–Mo(s)": [2.57], "B2–Mo(s)": [2.15, 2.54, 2.57], "H3–Mo(s)": [1.82], "Cl4–Mo(s)": [2.66]}, "own_bonds_Å": {"Cl1–B2": 1.88, "B2–Cl4": 1.84}, "bader_charge_e": -0.93, "bader_charges_e": {"Cl1": -0.65, "B2": 0.7, "H3": -0.31, "Cl4": -0.67}, "work_function_eV": {"clean": 4.45, "with_it": 4.51}, "d_band_centre_of_the_bonded_atoms_when_clean_eV": -0.17, "largest_move_of_a_slab_atom_Å": 0.11, "wavenumbers_cm-1": "854i 59 86 107 156 180 268 327 541 611 674 1577", "structure_Å": "Cl1 0.00 0.00 2.59; B2 -1.51 0.25 1.50; H3 -2.34 1.90 1.59; Cl4 -2.89 -0.89 1.94; Mo(s) 0.59 -0.18 0.09; Mo(s) -2.44 -0.69 -0.67; Mo(s) -1.48 1.78 -0.01"}}, "notes": ["BCl2* has no energy, as it relaxed to BCl* + Cl*.", "No barrier was sought between the gas and its adsorbed state."], "run_times": ["a search for a fragment's poses with the learned potential PET-MAD (70 atoms): 412 s on 16 vCPUs (Intel Xeon).", "a search for a step's saddles with the learned potential PET-MAD (70 atoms): 1,141 s on 16 vCPUs (AMD EPYC).", "rev-vdW-DF2 search for a saddle and its ends in our DFT code, with the learned potential PET-MAD choosing the steps, 2 runs (70 atoms): 635 to 673 s each on 16 vCPUs (AMD EPYC, Intel Xeon).", "rev-vdW-DF2 relaxation of a slab in our DFT code (66 atoms): 29 s on 16 vCPUs (AMD EPYC).", "rev-vdW-DF2 single point on a slab in our DFT code, with a search for lower electronic states, 3 runs (66 to 70 atoms): 16 to 411 s each on 16 vCPUs (AMD EPYC).", "r²SCAN+rVV10 single point on a slab in our DFT code, with a search for lower electronic states, 2 runs (66 to 70 atoms): 117 to 651 s each on 16 vCPUs (AMD EPYC, Intel Xeon).", "optB88-vdW single point on a slab in our DFT code, with a search for lower electronic states, 2 runs (66 to 70 atoms): 36 to 45 s each on 16 vCPUs (AMD EPYC).", "RPBE single point on a slab in our DFT code, with a search for lower electronic states, 2 runs (66 to 70 atoms): 34 to 64 s each on 16 vCPUs (AMD EPYC, Intel Xeon).", "searches for saddles and their ends with a learned potential, and not DFT (70 atoms): 16 s on one shared H100.", "rev-vdW-DF2 force constants of an adsorbate by finite differences in our DFT code (70 atoms): 746 s on 16 vCPUs (Intel Xeon)."]}